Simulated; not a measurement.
{"formula": "CsAgPuTe3", "space_group": "Cmcm", "property": "band gap", "method": {"name": "HSE06, without phonons or spin–orbit coupling", "program": "dft", "known_error": "In our tests HSE06 left no gap in two magnets that are measured to have one of about 1 eV or more."}, "notes": ["The calculation keeps the crystal's symmetry, so it could miss a gap that needs orbitals or charges to order, or atoms to pair.", "The remaining notes are on the crystal's structure and ground state.", "A partly filled 5f shell has several states in r²SCAN, and a calculation can end in one that is up to 0.1 eV per atom above the lowest, with another gap and another ranking of the magnetic orders.", "The ground state's band edges weren't searched for again with spin–orbit coupling, so its gap with that may be too wide. The ground state's two gaps alone don't show whether spin–orbit coupling has inverted the bands.", "r²SCAN+rVV10 can choose the wrong magnetic order, or give one to a crystal that really has none."], "caution": "Some of these results are doubtful; see the notes after them.", "structure": {"cell": {"a": 4.515, "b": 16.417, "c": 11.541}, "sites": [["Cs", "4c", 0, 0.2508, 0.25], ["Ag", "4c", 0, 0.5394, 0.25], ["Pu", "4a", 0, 0, 0], ["Te", "4c", 0, 0.9372, 0.25], ["Te", "8f", 0, 0.376, 0.5431]], "relaxed_in": "r²SCAN+rVV10", "starting_structure": "a calculated one from the Open Quantum Materials Database"}, "values": {"band_gap_eV": 0.0}, "ground_state": {"method": "r²SCAN+rVV10", "program": "dft", "energy_above_hull_meV_per_atom": 1, "band_gap_eV": 0.15, "band_gap_with_spin_orbit_eV": 0.1, "magnetic_order": "antiferromagnetic"}, "notes_on_the_results": {"notes": ["HSE06 closes the semilocal gap, though in our runs on magnetic salts it nearly always widened so narrow a gap, so its electrons may have settled in another state.", "HSE06's state is the lower of two that were found with the d or f orbitals filled differently, by 5 meV per atom.", "The remaining notes are on the crystal's structure and ground state.", "The ground state's moments on plutonium are the spins alone, without the orbital moments that spin–orbit coupling brings. The real moments on plutonium, and their order, may be quite different, or they may vanish."]}, "run_times": {"this_property": ["HSE06 single point with band energies, 3 runs (24 atoms, 10 k-points, bands at 9 k-points, spin-polarised): 37 to 71 min each on 32 vCPUs (Intel Xeon), summing to 2.5 h.", "PBEsol+U single point, 3 runs (24 atoms, 4 k-points, spin-polarised): 45 s to 2.7 min each on 4 vCPUs (Intel Xeon), summing to 4.3 min.", "PBEsol+U search for the lowest filling of the orbitals (24 atoms, 4 k-points, spin-polarised, light settings): 5.8 min on 4 vCPUs (Intel Xeon).", "HSE06 single point with band energies, with its SCF unconverged, 2 runs (24 atoms, 10 k-points, bands at 9 k-points, spin-polarised): 2.3 to 11 min each on 32 vCPUs.", "Together these used 88 vCPU-hours."]}}